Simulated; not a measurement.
{"formula": "Ga4SbAs3", "space_group": "P-43m", "property": "Seebeck coefficient against doping and temperature", "of": {"carriers": "holes"}, "method": {"name": "Boltzmann equation at a constant relaxation time, on HSE06's bands with spin–orbit coupling, as our own script fitted them to its levels and r²SCAN's", "program": "The DFT code and BoltzTraP2 26.3.1", "known_error": "In our tests on 16 doped crystals with gaps under 1 eV in r²SCAN, it missed 66 measured coefficients by 20 μV/K in the median, and nine in ten by under 70."}, "notes": ["BoltzTraP2 interpolated the bands from 77 k-points that symmetry leaves distinct, and misses further points near the edges by about 1 meV.", "Each mass is that of one parabolic band with as many holes and the same conductivity or Seebeck coefficient. Those are of the holes alone, and count the undoped crystal's own among them.", "While one sign of carrier conducts, the coefficient depends on how the relaxation time changes with energy, and not on its length. The second set of values has scattering in proportion to the density of states, which in doped crystals missed measurements by more, nearly always falling short, and sometimes had the wrong sign.", "Doping only moves the Fermi level in the static crystal's bands, which is crude at 10²¹ per cm³. Phonon drag and polarons are left out, and whether the crystal can be so doped or so heated isn't calculated.", "The remaining notes are on the crystal's structure and ground state.", "The ground state's two gaps alone don't show whether spin–orbit coupling has inverted the bands.", "With spin–orbit coupling a gap in r²SCAN+rVV10 is usually too narrow, unless the bands are inverted, so it needn't be nearer the real one than the gap without."], "caution": "Some of these results are doubtful; see the notes after them.", "structure": {"cell": {"a": 5.764}, "sites": [["Ga", "4e", 0.2584, 0.2584, 0.2584], ["Sb", "1a", 0, 0, 0], ["As", "3c", 0, 0.5, 0.5]], "relaxed_in": "r²SCAN+rVV10", "starting_structure": "an ordered model of a disordered alloy, made by putting other elements into a structure from the Materials Project or the Crystallography Open Database and relaxing it with the learned potential PET-OMat"}, "values": {"net_doping_per_cm3": [1e+18, 1e+19, 1e+20, 1e+21], "seebeck_coefficient_microvolt_per_K": {"300 K": [414, 224, 81, 30], "600 K": [517, 322, 152, 60], "900 K": [468, 389, 209, 88]}, "seebeck_coefficient_with_scattering_by_density_of_states_microvolt_per_K": {"300 K": [355, 170, 40, 9], "600 K": [437, 254, 89, 20], "900 K": [-234, 285, 132, 33]}, "conductivity_over_relaxation_time_1e18_per_ohm_m_s": {"300 K": [0.079, 0.78, 7.0, 57], "600 K": [0.073, 0.72, 6.7, 56], "900 K": [0.077, 0.67, 6.4, 55]}, "undoped_seebeck_coefficient_microvolt_per_K": {"600 K": -362, "900 K": -230}, "undoped_seebeck_coefficient_with_scattering_by_density_of_states_microvolt_per_K": {"600 K": -563, "900 K": -370}, "undoped_conductivity_over_relaxation_time_1e18_per_ohm_m_s": {"600 K": 0.0034, "900 K": 0.056}, "undoped_carriers_of_each_sign_per_cm3": {"600 K": 8500000000000000.0, "900 K": 1.7e+17}, "fermi_level_below_the_valence_band_top_eV": {"300 K": [-0.06, 0.01, 0.13, 0.45], "600 K": [-0.18, -0.05, 0.11, 0.44], "900 K": [-0.32, -0.14, 0.07, 0.42]}, "conductivity_mass_in_electron_masses": {"300 K": [0.35, 0.36, 0.4, 0.5], "600 K": [0.39, 0.39, 0.42, 0.5], "900 K": [0.42, 0.42, 0.44, 0.51]}, "seebeck_mass_in_electron_masses": {"300 K": [0.54, 0.55, 0.61, 1.0], "600 K": [0.6, 0.61, 0.67, 1.0], "900 K": [0.69, 0.69, 0.74, 1.0]}, "highest_power_factor_over_relaxation_time_1e10_W_per_m_K2_s": {"300 K": 5.3, "600 K": 20, "900 K": 43}, "doping_at_that_power_factor_per_cm3": {"300 K": 7e+20, "600 K": 1e+21, "900 K": 1e+21}, "seebeck_coefficient_at_that_power_factor_microvolt_per_K": {"300 K": 36, "600 K": 60, "900 K": 88}, "with_a_coefficient_of_at_least_100_microvolt_per_K": {"highest_power_factor_over_relaxation_time_1e10_W_per_m_K2_s": {"300 K": 4.8, "600 K": 18, "900 K": 42}, "doping_at_that_power_factor_per_cm3": {"300 K": 4e+19, "600 K": 3e+20, "900 K": 7e+20}, "seebeck_coefficient_at_that_power_factor_microvolt_per_K": {"300 K": 121, "600 K": 102, "900 K": 100}}, "gap_of_these_bands_eV": 0.69}, "ground_state": {"method": "r²SCAN+rVV10", "program": "dft", "energy_above_hull_meV_per_atom": 29, "magnetic_order": "none"}, "notes_on_the_results": {"notes": ["The bands are r²SCAN's, corrected by a fit to HSE06's own levels at 34 k-points. Near the edges the fit misses a point that is left out of it by about 1 meV, on average.", "The bands have a gap of 0.69 eV, against a gap of 0.35 eV in r²SCAN with spin–orbit coupling. HSE06 was made self-consistent on a thin k-mesh, which can widen a narrow gap by about 0.05 eV.", "Within 0.3 eV of their top, the valence bands have maxima at Γ (one valley, shared by 2 bands).", "The undoped crystal's own electrons and holes change the coefficient by 10 μV/K or more up to 10¹⁸ per cm³ at 900 K, and the second set's often at heavier doping and lower temperature too. Those values hang on the gap, and on giving electrons and holes the same relaxation time.", "The undoped values hang on the gap, and the coefficient above all on the assumption that electrons and holes have the same relaxation time. At 600 K they hold only for a perfect crystal, since a real one's defects can outnumber so few carriers. At 300 K the gap is too wide for the sums to give them.", "The highest power factor is sought among the dopings of 10¹⁷ to 10²¹ per cm³ that give the coefficient the carriers' own sign, and leave the Fermi level within 0.5 eV of the gap. At 600 and 900 K it is still rising at one of those limits. At 300, 600 and 900 K its coefficient is under 100 μV/K in size, so the carriers' own conduction of heat would leave a poor thermoelectric.", "The remaining notes are on the crystal's structure and ground state.", "In r²SCAN+rVV10, a gap as narrow as this crystal's is often half the real one, or less."]}, "run_times": {"this_property": ["r²SCAN single point, 2 runs (8 atoms): 6 s (54 k-points) and 8 s (256 k-points) on 4 vCPUs (AMD EPYC).", "r²SCAN single point with band energies, 2 runs (8 atoms, 128 k-points): 7 s (bands at 2 k-points) and 14 s (bands at 48 k-points) on 4 vCPUs (AMD EPYC).", "r²SCAN+SOC single point with band energies, 4 runs (8 atoms, 5×5×5 k-mesh): from 10 s (bands at 14 k-points) to 18 s (bands at 34 k-points) on 16 vCPUs, summing to 59 s.", "r²SCAN+SOC single point with band energies, 2 runs (8 atoms, 5×5×5 k-mesh, bands at 4 k-points): 15 to 17 s each on 4 vCPUs (AMD EPYC).", "Gaussian-process model of a hybrid's correction to the bands, 3 runs: 1 to 2 s each on 4 vCPUs, summing to 5 s.", "HSE06+SOC single point with band energies, 2 runs (8 atoms, 3×3×3 k-mesh, light settings): 1.7 min (bands at 12 k-points) and 3.4 min (bands at 18 k-points) on 16 vCPUs (AMD EPYC).", "BoltzTraP2, band interpolation and Boltzmann transport (8 atoms, 18 bands, 77 irreducible k-points): 11 s on 4 vCPUs (AMD EPYC).", "BoltzTraP2, band interpolation and search for valleys (8 atoms, 18 bands, 77 irreducible k-points): 9 s on 4 vCPUs (AMD EPYC).", "Together these used 1.7 vCPU-hours."]}}